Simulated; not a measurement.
{"formula": "Nb6MoMn", "space_group": "I4/mmm", "property": "surface energy and work function", "of": {"face": "(0 0 1)", "terminations": ["2 Nb, with MoMn at 1.57 Å beneath it as cut", "2 Nb, with 2 Nb at 1.66 Å and MoMn at 3.23 Å beneath it as cut"]}, "method": {"name": "r²SCAN on a slab", "program": "dft", "known_error": "In our r²SCAN tests on four faces of Fe and Ni, work functions were 0.25 to 1.0 eV too low, and Fe's mean surface energy matched measurement; other magnets' are untested."}, "notes": ["The slab was started in the crystal's magnetic order, and no other was tried at the face.", "The surface stress is rough: in our test on one face of a metal, it went from 0.8 to 1.9 N/m with the mesh and the thickness.", "The moments are sizes, for each element's outermost atoms, however deep those lie. Each is within a sphere whose radius is about 0.4 of its atom's shortest bond, so a change in that bond at the face changes the value by that alone.", "The cut breaks 47.4 Nb–Nb (2.82 to 3.32 Å), 4.7 Nb–Mn (3.20 Å) and 4.7 Nb–Mo (3.26 Å) bonds per nm², for the two new faces together.", "The slab's two sides differ, so its energy and stress are their means, and any pair of numbers is in the order of the terminations.", "The slab is bare and stoichiometric. A learned potential (PET-OMat) chose its cut and starting positions, from which r²SCAN relaxed it, with its middle held. A reconstruction may have been missed, and no other thickness was tried.", "The remaining notes are on the crystal's structure and ground state.", "r²SCAN can give a metal moments that are too large, or that the real one lacks, and can choose the wrong order."], "caution": "The crystal's structure or ground state is in some doubt; see the notes after the results.", "values": {"mean_surface_energy_J_per_m2": 2.84, "work_function_eV": [3.9, 3.72], "mean_tensile_surface_stress_averaged_over_directions_N_per_m": 2.7, "outer_atoms_move_out_from_slab_middle_A": [{"Nb": -0.15}, {"Nb": -0.11}], "moment_within_spheres_of_topmost_atoms_μB": [{"Mn": 2.42}, {"Mn": 3.08}], "their_moment_within_spheres_in_the_crystal_μB": [{"Mn": 2.93}, {"Mn": 2.93}]}, "structure": {"cell": {"a": 4.591, "c": 12.932}, "sites": [["Nb", "4e", 0, 0, 0.2524], ["Nb", "8g", 0, 0.5, 0.1216], ["Mo", "2a", 0, 0, 0], ["Mn", "2b", 0, 0, 0.5]], "relaxed_in": "r²SCAN", "starting_structure": "a calculated one from the Alexandria database", "slab": {"atoms": 32, "thickness_A": 12.9, "surface_cell": {"a": 6.49, "b": 6.49, "gamma": 90.0}}}, "ground_state": {"method": "r²SCAN", "program": "dft", "energy_above_hull_meV_per_atom": 45, "magnetic_order": "antiferromagnetic"}, "notes_on_the_results": {"notes": ["The remaining notes are on the crystal's structure and ground state.", "Against the structure on which the magnetic orders were first compared, the lowest one's relaxation strains the crystal by up to 1.3%."]}, "run_times": {"this_property": ["The learned potential PET-OMat, first guess at the structure, which DFT may not use (16 atoms): 7 s on 4 vCPUs (Intel Xeon).", "The learned potential PET-OMat, screening and relaxations of candidate slabs, 3 runs (at most 96 atoms): from 64 s (1 face) to 2.4 min (13 faces) on 16 vCPUs, summing to 5.1 min.", "r²SCAN relaxation in a fixed cell, 4 runs (spin-polarised, cell with vacuum): from 4.7 min (32 atoms, 36 k-points, 5 steps) to 19 min (96 atoms, 12 k-points, 6 steps) on 16 vCPUs (Intel Xeon), summing to 41 min.", "r²SCAN relaxation in a fixed cell (96 atoms, 12 k-points, spin-polarised, cell with vacuum, 6 steps): 18 min on 32 vCPUs (Intel Xeon).", "r²SCAN single point, 9 runs (spin-polarised): from 2.8 min (16 atoms, 891 k-points) to 24 min (96 atoms, 24 k-points, cell with vacuum) on 16 vCPUs (Intel Xeon), summing to 80 min.", "Together these used 43 vCPU-hours.", "These runs were for 5 cuts of its faces together."]}}